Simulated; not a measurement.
{"formula": "CuAlSeS", "space_group": "Cc", "property": "Pockels effect", "method": {"name": "r²SCAN perturbation theory for χ⁽²⁾, the Raman tensors, the Born charges and the vibrations at Γ, in a clamped cell at 0 K and at low optical frequency", "program": "The DFT code for χ⁽²⁾, the Raman tensors and the refractive indices for the vibrations, the Born charges and the clamped permittivity for the crystal's structure, with our own scripts for combining those by Veithen, Gonze and Ghosez's formula", "known_error": "In our tests on ten bulk crystals with gaps over 1.5 eV in r²SCAN, a main entry was typically 16% from the measured one and 0.6 to 1.3 times it, but three or four times off against films of AlN and GaN, and other entries were rougher."}, "notes": ["r is in Voigt's notation, with x along a, y along b and z normal to both. Symmetry gives the entries that aren't listed, and all change sign in the inverted crystal.", "Each largest value is over all polarisations of the light and directions of the field. The field's sense, which isn't given, is the one that makes r positive, and its parts' signs follow that.", "A field E changes the refractive index n by −n³rE/2.", "Copper's filled 3d levels lie too high in r²SCAN, which often makes the gap far too narrow, so the electrons' response may be several times too large.", "The electrons' and the ions' parts are given for the six largest entries only.", "The remaining notes are on the crystal's structure and ground state.", "r²SCAN puts Cu's and Ag's filled d levels too high, so such a compound's gap is typically 0.6 to 1.1 eV too narrow, and can close."], "structure": {"cell": {"a": 7.699, "b": 7.698, "c": 6.584, "beta": 125.29}, "sites": [["Cu", "4a", 0, 0.1403, 0], ["Al", "4a", 0.0209, 0.3812, 0.5003], ["Se", "4a", 0.1401, 0.1245, 0.7501], ["S", "4a", 0.1361, 0.3801, 0.2506]], "relaxed_in": "r²SCAN", "starting_structure": "a calculated one from the Open Quantum Materials Database"}, "values": {"largest_r_pm_per_V": 0.81, "largest_n3r_pm_per_V": 13.6, "largest_n3r_over_the_permittivity_along_the_field_pm_per_V": 1.58, "of_the_largest_r": {"light_polarised": "at θ = 46° from z and φ = 0° from x", "field": "at θ = 43° from z and φ = 0° from x", "electrons_part_pm_per_V": 0.21, "ions_part_pm_per_V": 0.6, "clamped_permittivity_along_the_field": 8.61, "vibrations_that_give_most": [{"frequency_cm-1": 275, "part_pm_per_V": 0.33, "kinetic_energy": "80% on S and 16% on Cu"}, {"frequency_cm-1": 399, "part_pm_per_V": 0.15, "kinetic_energy": "67% on Al and 30% on S"}, {"frequency_cm-1": 258, "part_pm_per_V": 0.09, "kinetic_energy": "59% on S, 22% on Se and 16% on Al"}]}, "r_pm_per_V": {"r53": 0.44, "r51": 0.42, "r42": -0.4, "r62": 0.31, "r13": 0.28, "r23": -0.26, "r31": 0.25, "r21": 0.18, "r11": 0.02, "r33": 0.02}, "electrons_parts_pm_per_V": {"r53": 0.38, "r51": -0.23, "r42": 0.23, "r62": 0.3, "r13": -0.23, "r23": 0.23}, "ions_parts_pm_per_V": {"r53": 0.06, "r51": 0.65, "r42": -0.63, "r62": 0.01, "r13": 0.51, "r23": -0.48}, "refractive_indices_for_light_polarised": {"at θ = 32° from z and φ = 180° from x": 2.524, "along b": 2.554, "at θ = 58° from z and φ = 0° from x": 2.565}}, "ground_state": {"method": "r²SCAN", "program": "dft", "energy_above_hull_meV_per_atom": 5, "magnetic_order": "none"}, "notes_on_the_results": {"notes": ["The electrons' response keeps r²SCAN's own gap, which is about 1.9 eV on its k-mesh, though a mesh can miss the band edges. The cell is clamped, as above its acoustic resonances, so the part that a piezoelectric strain adds is left out.", "The product n³r is largest for about the same light and field as r.", "The ratio of n³r to the clamped permittivity along the field is largest for about the same light and field as r.", "The structure was relaxed with older ones. The vibrations and the Born charges have the older ones too."]}, "run_times": {"this_property": ["r²SCAN DFPT Γ-point phonons, permittivity and Born charges with their ground state (8 atoms, 100 k-points, further k-points of its own for the field's response): 51 s on 16 vCPUs (AMD EPYC).", "r²SCAN DFPT Raman tensors and χ⁽²⁾ with their ground state (8 atoms, 100 k-points, further k-points of its own for the field's response): 9.9 min on 16 vCPUs (Intel Xeon).", "Together these used 2.9 vCPU-hours."]}}